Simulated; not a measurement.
{"material": "amorphous Si₅₂La₂₉Zr₁₉ oxynitride with 35% N", "nominal_atomic_percent": {"La": 11.25, "N": 21.43, "O": 39.79, "Si": 20.17, "Zr": 7.37}, "how_its_cells_were_made": "The learned potential PET-MAD-S 1.6 cooled 6 melts of about 98 atoms (starting temperature 3700 to 4100 K) at 81 to 91 K/ps, with its pressure corrected to DFT's, to 45% of their starting temperature, and then to 300 K in a few ps. VASP, in r²SCAN+rVV10 without spin, then relaxed each glass's atoms and volume at 0 K. Springs kept the hot anions from pairing. So fast a quench leaves more disorder than a real glass has, and the composition may really crystallise or unmix.", "cell": "Number 5 of 6. One cell's values scatter about the glass's.", "atoms_in_the_cell": {"La": 11, "N": 21, "O": 39, "Si": 20, "Zr": 7}, "structure": {"method": "A learned potential's quench, last relaxed in r²SCAN+rVV10 by our DFT code.", "cubic_cell_side_angstrom": 10.996, "positions_angstrom": {"La": [[1.44, 7.15, 8.23], [2.04, 0.29, 1.11], [9.95, 0.56, 9.69], [5.05, 0.69, 6.38], [5.47, 6.97, 7.41], [3.8, 9.1, 4.01], [8.15, 7.58, 10.09], [4.97, 3.6, 1.08], [4.28, 7.79, 0.18], [7.76, 8.98, 5.42], [7.42, 1.64, 3.42]], "N": [[0.82, 1.39, 6.43], [6.61, 10.93, 1.8], [10.5, 2.91, 8.58], [3.84, 5.19, 8.02], [6.82, 6.68, 4.12], [1.64, 3.86, 1.15], [9.25, 10.89, 2.38], [1.74, 7.82, 4.59], [10.09, 5.28, 2.41], [1.5, 1.04, 9.88], [10.21, 4.59, 10.6], [5.84, 2.79, 9.67], [3.27, 2.71, 3.07], [3.42, 3.22, 5.7], [9.91, 8.29, 3.83], [0.36, 9.44, 1.49], [4.11, 0.7, 8.49], [8.07, 7.66, 7.35], [9.03, 5.77, 5.43], [8.5, 8.53, 1.66], [2.28, 9.26, 10.53]], "O": [[7.8, 5.78, 1.05], [4.44, 1.13, 0.27], [0.04, 7.5, 10.44], [5.53, 2.21, 4.52], [4.1, 6.66, 4.85], [3.36, 3.11, 9.96], [6.35, 5.07, 6.25], [0.65, 10.04, 7.98], [10.95, 3.99, 6.14], [8.45, 2.3, 10.44], [9.53, 0.13, 7.08], [1.86, 3.47, 7.79], [7.71, 1.77, 7.91], [2.11, 5.59, 6.12], [4.32, 5.4, 10.78], [1.9, 7.17, 1.13], [2.31, 5.36, 3.39], [8.06, 4.25, 8.86], [3.23, 0.18, 4.91], [10.7, 7.58, 6.41], [0.85, 3.33, 3.83], [7.02, 3.08, 1.61], [9.54, 2.57, 2.72], [0.69, 0.86, 3.13], [1.86, 5.23, 9.82], [8.39, 10.15, 10.66], [3.17, 8.51, 7.95], [7.82, 4.18, 3.98], [4.02, 10.12, 1.87], [5.02, 4.64, 3.53], [7.37, 0.36, 5.72], [6.08, 7.24, 9.57], [0.25, 9.94, 5.37], [10.8, 1.57, 0.74], [4.77, 7.19, 2.44], [9.03, 2.28, 5.46], [5.5, 9.3, 5.64], [5.42, 9.7, 10.67], [10.01, 5.79, 8.13]], "Si": [[5.22, 10.72, 0.88], [8.44, 1.27, 6.54], [9.69, 4.38, 9.0], [3.44, 4.78, 9.58], [9.97, 9.25, 2.4], [2.44, 6.32, 4.7], [0.13, 10.87, 6.68], [2.94, 4.32, 6.87], [8.0, 10.17, 1.26], [7.41, 5.33, 5.09], [0.44, 2.89, 7.17], [4.35, 3.28, 4.29], [1.08, 8.4, 0.39], [10.34, 1.22, 2.25], [4.51, 1.81, 9.65], [9.34, 6.65, 6.84], [0.19, 8.33, 4.97], [2.0, 3.83, 2.78], [7.42, 2.76, 9.25], [5.23, 6.28, 3.67]], "Zr": [[1.14, 3.01, 10.17], [8.56, 6.69, 2.74], [9.92, 4.02, 4.43], [0.57, 5.62, 0.85], [1.93, 1.64, 4.64], [2.53, 10.37, 8.85], [8.79, 3.98, 1.1]]}}, "density": {"method": "The volume that VASP's r²SCAN+rVV10 gave after the learned potential's quench.", "known_error": "It was 4% from the measured density (root mean square) in 45 oxide glasses and dense films.", "g_per_cm3": 4.55}, "thermal_conductivity": {"method": "Calculated by the harmonic theory of Allen and Feldman, in r²SCAN+rVV10 without spin, by our plane-wave PAW DFT code. That relaxed the cell's atoms again at its volume, to 0.003 eV/Å, and found its force constants by perturbation theory, at 500 eV and Γ. They were interpolated to 4×4×4 wavevectors, with the long-ranged forces of the Born charges. A mode's diffusivity sums its couplings to the others by the heat flux, and we gave that sum's delta function a Gaussian's standard deviation of 1.3 meV, which is four spacings of the lower half of the modes. The modes have Bose–Einstein statistics, and the structure is frozen at every temperature. Anharmonicity, the long free paths of sound waves, any electrons' heat and a film's interfaces are left out.", "known_error": "It usually reads low, and it failed its check on films. For about 55 bulk oxide glasses at room temperature, it gave a median 0.8 of the measured value, and 0.65 to 1.1 for eight in ten. About a quarter of those were measured as diffusivities, which we multiplied by our own heat capacities. For 19 oxide and nitride films the median was 0.8 too, but that range was 0.5 to 1.6, and it predicted the changes between one laboratory's films no better than assuming none. In–Zn and In–Ga–Zn oxides read 0.45 to 0.75, and no oxide of Hf or Zr could be checked. Other temperatures are nearly unchecked, and the cold values can be much lower still, as Si₃N₄'s was at 100 K.", "at_300_k_w_per_m_k": 0.743, "along_x_y_and_z_at_300_k_w_per_m_k": [0.792, 0.754, 0.682], "by_temperature_w_per_m_k": {"100 K": 0.362, "150 K": 0.505, "200 K": 0.611, "250 K": 0.687, "300 K": 0.743, "400 K": 0.816, "500 K": 0.86, "600 K": 0.887}}, "dielectric_response": {"method": "Perturbation theory in r²SCAN+rVV10 by our DFT code, on a shifted 2×2×2 mesh, with the ions' part from the harmonic modes at Γ. One soft mode can dominate that part in a cell.", "known_error": "These weren't themselves checked against measurements. In 356 oxide cells both constants were a median 2% above those of a method in VASP, whose static constant erred by about 25% against measured oxides. That one was 1.6 to 1.8 times too high for five of nine films with much La or Zr, and only 0.4 to 0.6 of the four highest measured constants, those of Nb₂O₅, SrTa₂O₆, LaLuO₃ and a bismuth borate.", "electronic_dielectric_constant": 4.08, "static_dielectric_constant": 15.8, "mean_born_charges_e": {"La": 4.09, "N": -2.64, "O": -2.25, "Si": 3.29, "Zr": 4.66}}, "run_times": ["r²SCAN+rVV10 relaxation, perturbation theory with a field and Allen–Feldman sums in our DFT code (98 atoms): 482 s on 16 vCPUs (AMD EPYC)."]}